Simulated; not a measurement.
{"conductor": "Ir (fcc)", "boundary": "Σ3 (112)[1-10] symmetric tilt boundary", "disorientation_deg": 60.0, "guest": "C", "series": ["The resistance that guests add to the Σ3 (112)[1-10] symmetric tilt boundary of Ir (fcc)", "The resistance that C adds to conductors' grain boundaries"], "method": "Landauer transmission at zero bias between two semi-infinite perfect crystals, from plane-wave PAW DFT in our DFT code, in r²SCAN, PBEsol, LAK (the meta-GGA of Lebeda, Aschebrock and Kümmel) and PBEsol+SOC (with spin–orbit coupling), all on one structure. The junction's potential comes from a slab of 63 atoms, with about 15 Å or more of each crystal, k-points that span 38 Å or more, a Gaussian smearing of 0.1 eV and no search for lower electronic states. Each crystal's potential comes from a bulk run of its own. The plane waves fade out smoothly around 570 eV in r²SCAN, 390 eV in PBEsol, 570 eV in LAK and 390 eV in PBEsol+SOC. The conductance per area, G, is averaged over the electrons' energies at 300 K, with the atoms at rest, and is summed over 912 inequivalent k-points in r²SCAN, which the program refined. With G₁ and G₂ the perfect crystals' ballistic conductances, the specific resistance is 1/G − (1/G₁ + 1/G₂)/2, a formula that takes the arriving electrons' directions to be randomised. 1 fΩ m² is 10⁻¹⁵ Ω m². Those sizes and methods are of the cell with 5.52 guests per nm². The clean boundary has the same cutoffs, in its own repeat.", "structure_found_by": "The clean boundary is flat, ordered and at 0 K. 2,336 trials on interatomic potentials, ranked by the learned potential PET-MAD, proposed its forms. r²SCAN relaxed the best in a periodic bicrystal, whose boundaries are about 13 Å apart, and this is the lowest that ended soundly, or the simplest that ties with it. It was then set between two perfect crystals at r²SCAN's lattice, which were held at the offset of that bicrystal's grains, and r²SCAN relaxed the 19 Å between them again, in a slab with about 7 Å or more of each. At 1.38 guests per nm², a learned potential proposed the guest's sites, r²SCAN relaxed 6 of them, and the lowest sound one was taken. Each denser cell starts from that site in a smaller repeat, with no new search, so it needn't be the lowest form at its coverage, and whether it would form wasn't calculated. Every cell was relaxed as a bicrystal with guests at one of its two boundaries, whose grains could part and slide, and then between perfect crystals as the clean one was. The guests are an ordered array, and not a random one. The dilute guest had no moment over 0.1 μB, so no cell has spin.", "tests": "On 15 ordered grain boundaries in 11 conductors, 25 Å of each crystal in the slab changed the resistance by at most 0.5%. Relaxing a region about 10 Å thicker around each of those boundaries changed its resistance by at most 2%. As a second code, SIESTA with TBtrans repeated 200 of our smaller ordered boundaries in PBEsol, on the same structures and by the same formula. Of those, 95 had a guest, and 183 were drawn at random. It gave no result on 2 more. Our DFT code's whole resistance differed from SIESTA's by a median 1.3%, and by at most 20%. In seven null tests, in which the guest was the host's own atom in a shaken supercell, the resistance came within 1.5% of the clean boundary's, and our margin for a real change is twice that. Without the refined run, what the guests add in the main method moved by a median 0.2% of the clean boundary's resistance, and by at most 3%, in 51 cells of 19 cases. A null test at copper's coherent twin was then 3.6% off, so without that run the margin is 7% at a boundary that reflects under a tenth.", "lab_check": "We found no usable measurement of what a known amount of an impurity adds to a boundary's resistance. On elemental metals' clean boundaries this method missed its lab check, as in earlier studies, since real polycrystals resisted up to several times as much.", "the_dilute_site": {"about": "In r²SCAN, PBEsol and RPBE, on r²SCAN's structures, scaled to each method's lattice, at a fixed length and at 0 K. A negative energy favours the boundary over the guest's lowest site in the bulk. In 20 tests, twice the area moved such an energy by about 0.04 eV on average (3 to 6% of the mean size), and by 0.2 eV at most. The lab check above isn't of these energies.", "sort": "an added atom", "distance_from_the_boundary's_plane_A": 0.37, "segregation_energy_eV": {"r²SCAN": -1.06, "PBEsol": -1.12, "RPBE": -0.92}}, "by_coverage": [{"guests_per_nm2": 1.38, "guests'_spacing_along_their_rows_and_between_those_A": [8.6, 8.4], "doubts": ["Some of these results are doubtful; see the notes after them."], "results": {"r²SCAN": {"specific_resistance_fOhm_m2": 0.552, "conductance_per_fOhm_m2": 0.9487, "perfect_crystal's_ballistic_conductance_per_fOhm_m2": 1.99, "percent_of_channels_reflected": 52.4, "program's_estimate_of_the_k_sum's_error_in_the_conductance_percent": 0.9}, "PBEsol": {"specific_resistance_fOhm_m2": 0.54, "conductance_per_fOhm_m2": 0.9646, "perfect_crystal's_ballistic_conductance_per_fOhm_m2": 2.01, "percent_of_channels_reflected": 52.1, "program's_estimate_of_the_k_sum's_error_in_the_conductance_percent": 1.0}, "LAK": {"specific_resistance_fOhm_m2": 0.578, "conductance_per_fOhm_m2": 0.9194, "perfect_crystal's_ballistic_conductance_per_fOhm_m2": 1.96, "percent_of_channels_reflected": 53.1, "program's_estimate_of_the_k_sum's_error_in_the_conductance_percent": 0.9}, "PBEsol+SOC": {"specific_resistance_fOhm_m2": 0.582, "conductance_per_fOhm_m2": 0.9026, "perfect_crystal's_ballistic_conductance_per_fOhm_m2": 1.9, "percent_of_channels_reflected": 52.5, "program's_estimate_of_the_k_sum's_error_in_the_conductance_percent": 0.9}}, "clean_boundary's_specific_resistance_fOhm_m2": {"r²SCAN": 0.575, "PBEsol": 0.563, "LAK": 0.603, "PBEsol+SOC": 0.602}, "added_resistance_fOhm_m2": {"r²SCAN": -0.022, "PBEsol": -0.023, "LAK": -0.025, "PBEsol+SOC": -0.02}, "added_as_percent_of_the_clean": {"r²SCAN": -4, "PBEsol": -4, "LAK": -4, "PBEsol+SOC": -3}, "agreement": "All 4 methods with a value have it lower the resistance, by 3% to 4%.", "in_r²SCAN": {"guest's_neighbours_within_1.25_times_its_shortest_bonds_A": {"Ir": [2.03, 2.08, 2.08, 2.08, 2.08]}, "widening_over_the_clean_boundary_A": 0.04, "grains'_slide_from_the_start_A": 0.03, "largest_change_in_a_distance_under_3.5_A_from_the_start_A": 0.01, "guest's_Bader_charge_e": -0.57}, "notes_on_the_results": {"doubts": ["In r²SCAN and PBEsol and LAK and PBEsol+SOC this cell or the clean one lacks the second, refined self-consistent run, so their difference is less sure."]}}, {"guests_per_nm2": 2.76, "guests'_spacing_along_their_rows_and_between_those_A": [5.4, 6.7], "doubts": ["Some of these results are doubtful; see the notes after them."], "results": {"r²SCAN": {"specific_resistance_fOhm_m2": 0.55, "conductance_per_fOhm_m2": 0.952, "perfect_crystal's_ballistic_conductance_per_fOhm_m2": 2.0, "percent_of_channels_reflected": 52.4, "program's_estimate_of_the_k_sum's_error_in_the_conductance_percent": 0.8}, "PBEsol": {"specific_resistance_fOhm_m2": 0.539, "conductance_per_fOhm_m2": 0.9655, "perfect_crystal's_ballistic_conductance_per_fOhm_m2": 2.01, "percent_of_channels_reflected": 52.0, "program's_estimate_of_the_k_sum's_error_in_the_conductance_percent": 0.8}, "LAK": {"specific_resistance_fOhm_m2": 0.576, "conductance_per_fOhm_m2": 0.9227, "perfect_crystal's_ballistic_conductance_per_fOhm_m2": 1.97, "percent_of_channels_reflected": 53.2, "program's_estimate_of_the_k_sum's_error_in_the_conductance_percent": 0.8}, "PBEsol+SOC": {"specific_resistance_fOhm_m2": 0.58, "conductance_per_fOhm_m2": 0.9038, "perfect_crystal's_ballistic_conductance_per_fOhm_m2": 1.9, "percent_of_channels_reflected": 52.4, "program's_estimate_of_the_k_sum's_error_in_the_conductance_percent": 0.9}}, "clean_boundary's_specific_resistance_fOhm_m2": {"r²SCAN": 0.575, "PBEsol": 0.563, "LAK": 0.603, "PBEsol+SOC": 0.602}, "added_resistance_fOhm_m2": {"r²SCAN": -0.024, "PBEsol": -0.024, "LAK": -0.027, "PBEsol+SOC": -0.022}, "added_as_percent_of_the_clean": {"r²SCAN": -4, "PBEsol": -4, "LAK": -4, "PBEsol+SOC": -4}, "agreement": "All 4 methods with a value have it lower the resistance, by 4%.", "in_r²SCAN": {"guest's_neighbours_within_1.25_times_its_shortest_bonds_A": {"Ir": [2.04, 2.09, 2.09, 2.09, 2.09, 2.53]}, "widening_over_the_clean_boundary_A": 0.08, "grains'_slide_from_the_start_A": 0.08, "largest_change_in_a_distance_under_3.5_A_from_the_start_A": 0.2, "guest's_Bader_charge_e": -0.58}, "notes_on_the_results": {"doubts": ["In r²SCAN and PBEsol and LAK and PBEsol+SOC this cell or the clean one lacks the second, refined self-consistent run, so their difference is less sure."]}}, {"guests_per_nm2": 5.52, "guests'_spacing_along_their_rows_and_between_those_A": [2.7, 6.7], "doubts": ["Some of these results are doubtful; see the notes after them."], "results": {"r²SCAN": {"specific_resistance_fOhm_m2": 0.609, "conductance_per_fOhm_m2": 0.9024, "perfect_crystal's_ballistic_conductance_per_fOhm_m2": 2.0, "percent_of_channels_reflected": 54.9, "program's_estimate_of_the_k_sum's_error_in_the_conductance_percent": 0.7}, "PBEsol": {"specific_resistance_fOhm_m2": 0.594, "conductance_per_fOhm_m2": 0.9172, "perfect_crystal's_ballistic_conductance_per_fOhm_m2": 2.01, "percent_of_channels_reflected": 54.5, "program's_estimate_of_the_k_sum's_error_in_the_conductance_percent": 0.7}, "LAK": {"specific_resistance_fOhm_m2": 0.643, "conductance_per_fOhm_m2": 0.869, "perfect_crystal's_ballistic_conductance_per_fOhm_m2": 1.97, "percent_of_channels_reflected": 55.9, "program's_estimate_of_the_k_sum's_error_in_the_conductance_percent": 0.7}, "PBEsol+SOC": {"specific_resistance_fOhm_m2": 0.655, "conductance_per_fOhm_m2": 0.8471, "perfect_crystal's_ballistic_conductance_per_fOhm_m2": 1.9, "percent_of_channels_reflected": 55.5, "program's_estimate_of_the_k_sum's_error_in_the_conductance_percent": 0.9}}, "clean_boundary's_specific_resistance_fOhm_m2": {"r²SCAN": 0.575, "PBEsol": 0.563, "LAK": 0.603, "PBEsol+SOC": 0.602}, "added_resistance_fOhm_m2": {"r²SCAN": 0.034, "PBEsol": 0.031, "LAK": 0.04, "PBEsol+SOC": 0.053}, "added_as_percent_of_the_clean": {"r²SCAN": 6, "PBEsol": 6, "LAK": 7, "PBEsol+SOC": 9}, "agreement": "All 4 methods with a value have it raise the resistance, by 6% to 9%.", "in_r²SCAN": {"guest's_neighbours_within_1.25_times_its_shortest_bonds_A": {"Ir": [1.97, 2.02, 2.02, 2.05]}, "widening_over_the_clean_boundary_A": 0.31, "grains'_slide_from_the_start_A": 0.91, "largest_change_in_a_distance_under_3.5_A_from_the_start_A": 0.89, "guest's_Bader_charge_e": -0.48}, "notes_on_the_results": {"doubts": ["From its start at the searched site the grains slid by 0.9 Å, and neighbours' distances changed by up to 0.9 Å. So the boundary has changed its form, and the added resistance includes that.", "In r²SCAN and PBEsol and LAK and PBEsol+SOC this cell or the clean one lacks the second, refined self-consistent run, so their difference is less sure."]}}], "the_boundary": {"about": "In r²SCAN, for the clean boundary in the periodic bicrystal. A bond joins atoms within 3.28 Å. An atom is disturbed if its neighbours lie, as a root mean square, over a tenth of the shortest bond from their places in either grain.", "lattice_constants_A": [3.845, 3.845, 3.845], "energy_J_m2": 0.97, "excess_volume_A3_per_A2": 0.23, "repeat's_area_A2": 18.1, "the_boundary's_plane_is": "a glide plane", "disturbed_atoms_per_nm2": 33.1, "net_bonds_missing_per_nm2": 22.1, "shortest_distances_A": {"bicrystal": {"Ir–Ir": 2.62}, "bulk": {"Ir–Ir": 2.72}}}, "structure_at_5.52_guests_per_nm2": {"guest's_place_among_the_atoms_between_counted_from_0": 13, "repeat_in_the_plane_A": [[2.7188, 0.0, 0.0], [0.0, 6.6597, 0.0]], "lower_crystal": {"fills_the_heights_below_A": 3.245, "vectors_A": [[-2.7188, 0.0, 0.0], [0.0, -6.6597, 0.0], [1.3594, -2.2199, 0.7849]], "atoms_A": [["Ir", 0.678, 6.112, 5.992]]}, "atoms_between_A": [["Ir", 2.037, 6.105, 3.644], ["Ir", 0.678, 3.887, 4.445], ["Ir", 2.037, 1.661, 5.185], ["Ir", 0.678, 6.103, 6.0], ["Ir", 2.037, 3.893, 6.816], ["Ir", 0.678, 1.676, 7.516], ["Ir", 2.037, 6.114, 8.355], ["Ir", 0.678, 3.897, 9.196], ["Ir", 2.037, 1.674, 9.844], ["Ir", 0.678, 6.117, 10.688], ["Ir", 2.037, 4.042, 11.787], ["Ir", 0.678, 1.661, 12.088], ["Ir", 0.678, 5.965, 13.444], ["C", 2.037, 3.381, 13.645], ["Ir", 2.037, 1.453, 14.351], ["Ir", 0.678, 3.748, 15.09], ["Ir", 2.037, 5.912, 15.915], ["Ir", 0.678, 1.468, 16.756], ["Ir", 2.037, 3.689, 17.556], ["Ir", 0.677, 5.916, 18.264], ["Ir", 2.037, 1.477, 19.089], ["Ir", 0.677, 3.698, 19.883], ["Ir", 2.037, 5.909, 20.65], ["Ir", 0.677, 1.464, 21.445], ["Ir", 2.037, 3.69, 22.22]], "upper_crystal": {"fills_the_heights_above_A": 22.62, "vectors_A": [[2.7188, 0.0, 0.0], [0.0, 6.6597, 0.0], [-1.3594, 2.2199, 0.7849]], "atoms_A": [["Ir", 2.037, 1.475, 19.088]]}}, "run_times": ["r²SCAN relaxation between two leads, in our DFT code, 2 runs (42 to 43 atoms): 56 to 177 s each on 16 vCPUs (AMD EPYC, Intel Xeon 6975P-C).", "r²SCAN relaxation of a bicrystal and its third vector, in our DFT code, 2 runs (128 to 129 atoms): 101 to 386 s each on 32 vCPUs (AMD EPYC 9755).", "r²SCAN relaxation between two leads, in our DFT code, 2 runs (85 to 169 atoms): 284 to 971 s each on 32 vCPUs (AMD EPYC 9755).", "r²SCAN transmission in our DFT code, 2 runs (125 to 249 atoms): 2,457 to 10,880 s each on 32 vCPUs (Intel Xeon).", "PBEsol transmission in our DFT code, 2 runs (125 to 249 atoms): 1,936 to 2,869 s each on 32 vCPUs (AMD EPYC 9755, Intel Xeon).", "LAK transmission in our DFT code, 2 runs (125 to 249 atoms): 3,106 to 22,180 s each on 32 vCPUs (Intel Xeon).", "PBEsol+SOC transmission in our DFT code, 2 runs (125 to 249 atoms): 398 to 1,036 s each on one H100.", "r²SCAN transmission in our DFT code, 2 runs (62 to 63 atoms): 892 to 1,448 s each on 16 vCPUs (Intel Xeon 6975P-C, Intel Xeon Platinum 8488C).", "PBEsol transmission in our DFT code, 2 runs (62 to 63 atoms): 541 to 1,249 s each on 16 vCPUs (Intel Xeon 6975P-C).", "LAK transmission in our DFT code, 2 runs (62 to 63 atoms): 877 to 2,072 s each on 16 vCPUs (Intel Xeon Platinum 8488C).", "PBEsol+SOC transmission in our DFT code, 2 runs (62 to 63 atoms): 1,667 to 4,031 s each on 32 vCPUs (AMD EPYC 9755).", "r²SCAN relaxation of a bicrystal and its third vector, in our DFT code, 4 runs (32 to 65 atoms): 42 to 342 s each on 16 vCPUs (AMD EPYC 9755, Intel Xeon 6975P-C, Intel Xeon Platinum 8488C)."]}